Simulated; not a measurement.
{"formula": "LiBa4Bi3O12", "space_group": "Im-3m", "property": "band gap", "method": {"name": "HSE06, without phonons or spin–orbit coupling, but for the values that name the coupling", "program": "dft", "known_error": "In our tests on 150 semiconductors to which it gave 1 to 4 eV, HSE06 missed the measured gap by 0.3 eV on average, and was up to about 1 eV too narrow in ionic ones."}, "notes": ["Whether the gap is direct is left open, since the calculated cell is nearly 4 copies of a smaller one, whose bands it folds together.", "The change that spin–orbit coupling makes to the gap is from HSE06 made self-consistent with it."], "values": {"band_gap_eV": 1.93, "gap_type": null, "least_direct_gap_eV": null, "band_gap_with_spin_orbit_eV": 1.94}, "structure": {"cell": {"a": 8.501}, "sites": [["Li", "2a", 0, 0, 0], ["Ba", "8c", 0.25, 0.25, 0.25], ["Bi", "6b", 0, 0.5, 0.5], ["O", "12d", 0.25, 0, 0.5], ["O", "12e", 0.2627, 0, 0]], "relaxed_in": "r²SCAN", "starting_structure": "a calculated one from the Materials Project"}, "ground_state": {"method": "r²SCAN", "program": "dft", "energy_above_hull_meV_per_atom": 0, "band_gap_eV": 0.98, "band_gap_with_spin_orbit_eV": 1.01, "magnetic_order": "none"}, "run_times": {"this_property": ["HSE06 single point (20 atoms, 4×4×4 k-mesh): 31 s on 16 vCPUs (Intel Xeon).", "HSE06 single point with band energies (20 atoms, 3×3×3 k-mesh, bands at 1 k-point): 14 s on 16 vCPUs (Intel Xeon).", "HSE06+SOC single point with band energies (20 atoms, 3×3×3 k-mesh, bands at 1 k-point): 2.6 min on 32 vCPUs (Intel Xeon).", "Together these used 96 vCPU-minutes."]}}